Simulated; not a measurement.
{"formula": "HgCdS2", "space_group": "Pmn2_1", "property": "point defect", "of": {"defect": "S on Cd's site"}, "method": {"name": "HSE06 supercell at one k-point, with the atoms held where r²SCAN+rVV10 left them after a search in PBEsol, and corrected for its size", "program": "VASP 6.6.1, with our DFT code for the band gap and the permittivities, and pydefect 0.10.1 for the correction", "known_error": "This sort of defect wasn't checked systematically, but donors' levels deeper than 0.1 eV were 0.3 eV from measured ones on average, and anion vacancies' 0.5 eV."}, "notes": ["Charges from +4 to 0 were calculated, in a supercell of 48 atoms whose images lie 9.9 Å apart. There, at one mean-value k-point, away from Γ, VASP relaxed 16 defect structures with PBEsol, and then, with r²SCAN+rVV10, the best at each charge that the defect held. A relaxation stops, often at its first step in the second functional, once it is predicted to gain under 4 meV more in the first or 8 meV in the second, and that gain is counted. One that runs out of steps may have up to 50 meV left. The size correction (after Kumagai and Oba) uses a static permittivity of 12.4 to 14.1 by axis.", "The remaining notes are on the crystal's structure and ground state.", "Without spin–orbit coupling, a narrow gap in r²SCAN+rVV10 of a compound of Sb, Te, Hg or Tl can be too wide as well as too narrow."], "caution": "Some of these results are doubtful; see the notes after them.", "values": {"host_band_gap_eV": 1.24, "stable_charges": [2, 1, 0], "further_charges_may_be_stable": true, "transition_levels": [{"charges": "+2/+1", "above_valence_band_eV": 0.11, "below_conduction_band_eV": 1.13}, {"charges": "+1/0", "above_valence_band_eV": 0.84, "below_conduction_band_eV": 0.4}]}, "structure": {"cell": {"a": 4.162, "b": 7.18, "c": 6.78}, "sites": [["Hg", "2a", 0, 0.0849, 0], ["Cd", "2a", 0, 0.4174, 0.4981], ["S", "2a", 0, 0.0846, 0.6222], ["S", "2a", 0, 0.4207, 0.1242]], "relaxed_in": "r²SCAN+rVV10", "starting_structure": "a calculated one from the Alexandria database"}, "ground_state": {"method": "r²SCAN+rVV10", "program": "our DFT code", "energy_above_hull_meV_per_atom": 25, "magnetic_order": "none"}, "notes_on_the_results": {"notes": ["VASP then ran HSE06 on three of the defect's structures and on the perfect cell, with the atoms held. Those are the states that were stable in r²SCAN or might become so, and the hybrid hasn't tested any other charge. The valence-band top is the perfect cell's highest level, moved by r²SCAN's step from its k-point to the true top, and the gap of 1.2 eV is HSE06's by our DFT code. These values leave out spin–orbit coupling, which narrows the ground state's gap by 0.02 eV.", "As the Fermi level rises through the gap, the defect's charge goes from +2 to +1, then 0. (+2/+1) lies 0.11 eV above the valence-band top and 1.13 eV below the conduction-band bottom. (+1/0) lies 0.84 eV above the valence-band top and 0.40 eV below the conduction-band bottom. No negative state was found to be stable in the gap.", "Counting from the valence-band top, the study from r²SCAN+rVV10's energies, in the same gap, has (+2/+1) at 0.19 eV; (+1/0) at 0.78 eV.", "At a charge of +2, it has 4 S at 1.93 to 2.70 Å, where Cd had 4 S at 2.53 Å, and lies 0.3 Å off the site. At a charge of +1, with one unpaired electron and 42% of the atoms' spin on one S, it has 2 S at 1.99 to 2.10 Å, where Cd had 4 S at 2.53 Å (of which 2 S are now 2.94 Å away), and lies 0.6 Å off the site. At a charge of 0, it has 2 S at 2.04 to 2.24 Å, where Cd had 4 S at 2.53 Å (of which 2 S are now 2.77 to 3.18 Å away), and lies 0.8 Å off the site.", "No run was made at a negative charge, since the search stops where PBEsol shows no level of the defect's own for more electrons, so such a state isn't ruled out. That near the valence-band top, and at so high a charge, (+2/+1) may not lie in the gap at all, given the error of the correction for the cell's size.", "Places off the site weren't searched at a charge of +4, and so small an ion may lie lower at one. Only the nearest neighbours are listed, so longer bonds may be left out."]}, "run_times": {"this_property": ["Our DFT code, r²SCAN single point, 2 runs (8 atoms): 9 s (54 k-points) and 19 s (180 k-points) on 4 vCPUs (AMD EPYC).", "Our DFT code, r²SCAN single point with band energies (8 atoms, 128 k-points, bands at 142 k-points): 17 s on 16 vCPUs (AMD EPYC).", "Our DFT code, r²SCAN single point with band energies, 2 runs (8 atoms, bands at 4 k-points): 15 s (108 k-points) and 17 s (128 k-points) on 4 vCPUs (AMD EPYC).", "Our DFT code, HSE06 single point (8 atoms, 108 k-points): 58 s on 16 vCPUs (AMD EPYC).", "Our DFT code, r²SCAN DFPT Γ-point phonons, permittivity and Born charges with their ground state (8 atoms, 180 k-points, further k-points of its own for the field's response): 65 s on 16 vCPUs (AMD EPYC).", "pydefect, finite-size charge corrections, 15 runs: 2 s each on 4 vCPUs (AMD EPYC), summing to 30 s.", "Its runs, timed or not, include those on the perfect crystal, and the semilocal search for the defect's structures."]}}